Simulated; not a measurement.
{"formula": "LaY2ScS6", "space_group": "R3", "property": "refractive index and optical absorption", "method": {"name": "r²SCAN+rVV10 by independent particles, moved to HSE06's gap, without excitons, local fields, phonons or spin–orbit coupling", "program": "dft", "known_error": "In our tests on 54 crystals with direct gaps over 1.2 eV, it missed the refractive index measured below the gap by 3% on average, while Abbe numbers were about a quarter too high, and absorption near the edge was often only half the measured."}, "notes": ["r²SCAN+rVV10 misplaces the f levels of La, so the transitions from or to them are unreliable.", "The onsets share the error of HSE06's gap. In our tests on 150 semiconductors to which it gave 1 to 4 eV, HSE06 missed the measured gap by 0.3 eV on average, and was up to about 1 eV too narrow in ionic ones.", "Coordinates of k are in the reciprocal axes of the conventional cell.", "The remaining notes are on the crystal's structure and ground state.", "The gap in r²SCAN+rVV10 is typically 20 to 30% too narrow, by our tests."], "values": {"refractive_index_at_long_wavelengths": 2.4, "electronic_permittivity": 5.77, "refractive_index_at_589_nm": 2.55, "refractive_index_at_589_nm_by_polarisation": {"across c": 2.56, "along c": 2.53}, "birefringence_at_long_wavelengths": 0.033, "birefringence_at_589_nm": 0.035, "abbe_number": 12, "onset_of_direct_absorption_at_1_per_μm_eV": 3.47, "onset_above_band_gap_eV": 0.19, "onset_of_direct_absorption_at_10_per_μm_eV": 3.58, "direct_absorption_at_589_nm_per_μm": 0, "efficiency_of_an_ideal_solar_cell_0.5_μm_thick_by_direct_absorption_percent": 1.3}, "structure": {"cell": {"a": 6.886, "c": 18.287}, "sites": [["La", "3a", 0, 0, 0], ["Y", "3a", 0, 0, 0.2064], ["Y", "3a", 0, 0, 0.7155], ["Sc", "3a", 0, 0, 0.5141], ["S", "9b", 0.0107, 0.362, 0.7784], ["S", "9b", 0.0606, 0.6923, 0.2758]], "relaxed_in": "r²SCAN+rVV10", "starting_structure": "a calculated one from the Alexandria database"}, "ground_state": {"method": "r²SCAN+rVV10", "program": "dft", "energy_above_hull_meV_per_atom": 95, "magnetic_order": "none"}, "notes_on_the_results": {"notes": ["Every transition is moved up by 0.69 eV, which makes the least direct gap 3.46 eV, as in HSE06. The band gap in HSE06 is 3.28 eV, and without phonons nothing is absorbed between the two.", "The transition across r²SCAN+rVV10's least direct gap, at a point near k = (0.5, −0.11, 0.28), is weak: its Kane energy 2|p|²/m is 0.11 eV, as a mean over polarisations (0.09 across c and 0.16 along c). The first transition at that point whose mean Kane energy is 1 eV or more lies 1.40 eV higher.", "The polarisations' onsets lie close together: their spread, from where one reaches 1 per μm to where all do, is 0.01 eV.", "Up to 10 eV, the mean ε₂, smoothed by 0.1 eV, has peaks of 8.1 at 4.9 eV and 7.4 at 7.7 eV."]}, "run_times": {"this_property": ["HSE06 single point with band energies (10 atoms, 50 k-points, bands at 4 k-points): 26 s on 16 vCPUs (AMD EPYC).", "r²SCAN+rVV10 single point with independent-particle optics (10 atoms, 4×4×4 k-mesh, 113 bands, k·p interpolation between the k-points): 47 s on 4 vCPUs (AMD EPYC).", "r²SCAN+rVV10 single point with independent-particle optics (10 atoms, 4×4×4 k-mesh, 1 k-point for the optics, 48 empty bands): 31 s on 4 vCPUs (AMD EPYC).", "Together these used 12 vCPU-minutes."]}}